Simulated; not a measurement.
{"formula": "FeNi3Pd6", "space_group": "P2_1/m", "property": "Mössbauer parameters", "of": {"nucleus": "57Fe"}, "method": {"name": "r²SCAN", "program": "dft", "known_error": ""}, "notes": ["The parameters are for atoms at rest. Velocities are for the γ ray of 14.41 keV. The splitting has the sign of eQVzz, for the excited level's tabulated quadrupole moment Q of +160 mb (Stone, IAEA, INDC(NDS)-0833, 2021).", "The isomer shift is against α-iron, at room temperature, from the density at the nucleus by a straight line that is fitted to the measured shifts of 37 sites. A negative field opposes the moment. The field's orbital and dipolar parts are left out. It isn't given as a value for a metal that is under two thirds Fe or has a platinum metal, since in our tests it was 8 to 20 T too small in FeNi, FePt and FeRh, so a small one can even have the wrong sign.", "The gradients are those of the magnetic state, whose order, uneven filling of the orbitals or slight distortion can give a site a gradient or an asymmetry that the structure's symmetry forbids.", "The remaining notes are on the crystal's structure and ground state.", "r²SCAN puts the magnetic metals Cr, Fe and Co too low in energy beside many of their compounds, so one that has been made can seem unstable, most of all where that element is among its competing phases.", "r²SCAN can give a metal moments that are too large, or that the real one lacks, and can choose the wrong order."], "values": {"sites": {"Fe": {"isomer_shift_mm_per_s": 0.17, "quadrupole_splitting_mm_per_s": -0.11, "Vzz_1e21_V_per_m2": -0.61, "asymmetry": 0.59, "Vzz_axis": "at 30° to its shortest bond (to Pd)", "contact_hyperfine_field_T": null, "spin_moment_in_atomic_sphere_μB": 3.46}}}, "structure": {"cell": {"a": 8.272, "b": 3.853, "c": 8.527, "beta": 92.26}, "sites": [["Fe", "2e", 0.0569, 0.25, 0.3923], ["Ni", "2e", 0.2535, 0.25, 0.9992], ["Ni", "2e", 0.4484, 0.25, 0.6027], ["Ni", "2e", 0.652, 0.25, 0.1953], ["Pd", "2e", 0.1527, 0.25, 0.6961], ["Pd", "2e", 0.3633, 0.25, 0.3065], ["Pd", "2e", 0.5425, 0.25, 0.9011], ["Pd", "2e", 0.7445, 0.25, 0.4913], ["Pd", "2e", 0.8466, 0.25, 0.7956], ["Pd", "2e", 0.9447, 0.25, 0.0999]], "relaxed_in": "r²SCAN", "starting_structure": "a calculated one from the Alexandria database"}, "ground_state": {"method": "r²SCAN", "program": "dft", "energy_above_hull_meV_per_atom": 64, "magnetic_order": "ferromagnetic"}, "notes_on_the_results": {"notes": ["At Fe, a coarser mesh of k-points changes the quadrupole splitting by 0.01 mm/s.", "At Fe the calculation gives a contact hyperfine field of −11.8 T.", "By Löwdin's projections, Fe's d orbitals hold 6.39 electrons, and dxy + dx²−y² − (dxz + dyz)/2 − dz² is −0.03, with z along the axis of Vzz. These counts move charge from anions to cations, so they compare only between sites with like neighbours, and to about 0.03 electron. A positive imbalance makes Vzz more positive, but uneven p orbitals, which aren't counted, often outweigh it."]}, "run_times": {"this_property": ["r²SCAN single point with electric field gradients, 2 runs (20 atoms, spin-polarised): 5.7 min (330 k-points) and 13 min (720 k-points) on 16 vCPUs (Intel Xeon).", "r²SCAN single point (20 atoms, 330 k-points, spin-polarised): 7.5 min on 16 vCPUs (Intel Xeon).", "Together these used 7.0 vCPU-hours."]}}